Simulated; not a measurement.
{"formula": "La2S3", "space_group": "Pnma", "property": "the elastic constants, and the bulk, shear and Young's moduli, in a hybrid", "method": {"name": "small strains in a hybrid, starting from the crystal as relaxed in r²SCANh", "program": "dft", "run_in": "r²SCANh", "as_run": ["The DFT code strained the relaxed crystal in r²SCANh. Its stresses are corrected for a coarse k-mesh by runs of r²SCAN."], "in_general": "The crystal is strained slightly along each independent direction, in the hybrid that relaxed it and its own magnetic order. Each cell's atoms are relaxed on a coarse k-mesh, and r²SCAN's change of stress on a fine one corrects for that, except in a magnetic or correlated insulator, or where a strain nearly closes r²SCAN's gap. The moduli are Hill's means at 0 K. The DFT code relaxes the crystal and each strained cell's atoms, and gives the stresses. Our own scripts combine them and fit the constants."}, "notes": ["The DFT code strained the relaxed crystal in r²SCANh. Its stresses are corrected for a coarse k-mesh by runs of r²SCAN."], "values": {"bulk_modulus_in_GPa": 75, "shear_modulus_in_GPa": 36, "Young's_modulus_in_GPa": 92}, "structure": {"cell": {"a": 7.624, "b": 4.158, "c": 15.918}, "sites": [["La", "4c", 0.1465, 0.25, 0.2044], ["La", "4c", 0.2643, 0.25, 0.9558], ["S", "4c", 0.0117, 0.25, 0.3907], ["S", "4c", 0.146, 0.25, 0.7805], ["S", "4c", 0.3717, 0.25, 0.5671]], "relaxed_in": "r²SCANh", "starting_structure": "a measured one from the Crystallography Open Database"}, "notes_on_the_results": {"notes": ["Elastic constants in GPa (atoms relaxed under strains of about 1%, x along a and y in the plane of a and b): C₁₁ = 103, C₁₂ = 55.1, C₁₃ = 54.3, C₂₂ = 142, C₂₃ = 50.4, C₃₃ = 114, C₄₄ = 35.5, C₅₅ = 37.2, C₆₆ = 40.5.", "A polycrystal, by Hill's mean: bulk modulus 75.0 GPa, shear modulus 35.5 GPa, Young's modulus 92.0 GPa, Poisson's ratio 0.30.", "Held at r²SCANh's lattice and not its own, and with its atoms relaxed, r²SCAN gives a bulk modulus of 74.4 GPa and a shear modulus of 34.9 GPa."]}, "run_times": {"this_calculation": ["r²SCAN relaxation in a fixed cell for the elastic constants, 7 runs (20 atoms, 48 k-points): from 9 s (3 steps) to 26 s (4 steps) on 16 vCPUs, summing to 2.3 min.", "r²SCANh relaxation in a fixed cell for the elastic constants, 6 runs (20 atoms, 8 k-points, 3 steps): 17 to 24 s each on 16 vCPUs, summing to 2.0 min.", "r²SCAN single point for the elastic constants, 12 runs (20 atoms): from 7 s (8 k-points) to 17 s (48 k-points) on 4 vCPUs (AMD EPYC), summing to 2.5 min.", "Together these used 79 vCPU-minutes."]}}